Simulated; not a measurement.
{"formula": "V4AuAl3", "space_group": "Immm", "property": "electric field gradients and quadrupole couplings", "method": {"name": "r²SCAN", "program": "dft", "known_error": "These runs use the DFT code's usual PAW data, as the ground state did."}, "notes": ["The gradients are for atoms at rest. Vzz is the tensor's principal value of largest size. A coupling is the size of eQVzz/h, for the isotope's tabulated quadrupole moment Q (Stone, IAEA, INDC(NDS)-0833, 2021). A site's number counts its element's sites in the structure's order.", "Spin–orbit coupling is left out, which can move the gradients at and beside Au. In our tests it moved some heavy elements' by next to nothing, and Bi's in Bi₂Se₃ by over half.", "The gradients are those of the magnetic state, whose order, uneven filling of the orbitals or slight distortion can give a site a gradient or an asymmetry that the structure's symmetry forbids. Where it makes a site's atoms differ, the largest is given. An NQR line leaves out the hyperfine field of that order, which would split it.", "The remaining notes are on the crystal's structure and ground state.", "r²SCAN can give a metal moments that are too large, or that the real one lacks, and can choose the wrong order."], "caution": "The crystal's structure or ground state is in some doubt; see the notes after the results.", "structure": {"cell": {"a": 4.267, "b": 4.468, "c": 12.181}, "sites": [["V", "4i", 0, 0, 0.254], ["V", "4j", 0.5, 0, 0.3652], ["Au", "2a", 0, 0, 0], ["Al", "2c", 0.5, 0.5, 0], ["Al", "4j", 0.5, 0, 0.1337]], "relaxed_in": "r²SCAN", "starting_structure": "a calculated one from the Alexandria database"}, "values": {"sites": {"V1": {"Vzz_1e21_V_per_m2": 5.06, "asymmetry": 0.04, "isotope": "51V", "quadrupole_coupling_size_MHz": 6.37, "highest_NQR_line_MHz": 1.36}, "V2": {"Vzz_1e21_V_per_m2": -2.39, "asymmetry": 0.2, "isotope": "51V", "quadrupole_coupling_size_MHz": 3.01, "highest_NQR_line_MHz": 0.643}, "Au": {"Vzz_1e21_V_per_m2": 20.9, "asymmetry": 0.05, "Vzz_axis": "along a", "isotope": "197Au", "quadrupole_coupling_size_MHz": 276, "highest_NQR_line_MHz": 138}, "Al1": {"Vzz_1e21_V_per_m2": 3.0, "asymmetry": 0.67, "isotope": "27Al", "quadrupole_coupling_size_MHz": 10.6, "highest_NQR_line_MHz": 2.97}, "Al2": {"Vzz_1e21_V_per_m2": 0.43, "asymmetry": 0.05, "isotope": "27Al", "quadrupole_coupling_size_MHz": 1.54, "highest_NQR_line_MHz": 0.461}}}, "ground_state": {"method": "r²SCAN", "program": "dft", "energy_above_hull_meV_per_atom": null, "magnetic_order": "antiferromagnetic"}, "notes_on_the_results": {"notes": ["By Löwdin's projections in the DFT code, Au's d orbitals hold 9.51 electrons, and dxy + dx²−y² − (dxz + dyz)/2 − dz² is −0.01, with z along the axis of Vzz. These counts move charge from anions to cations, so they compare only between sites with like neighbours, and to about 0.03 electron. A positive imbalance makes Vzz more positive, but uneven p orbitals, which aren't counted, often outweigh it.", "The gradient at Au is less sure than the known error says. Those of linear gold(I) were 11 to 38% too small, and those of square-planar gold(III) up to 1.9 mm/s off, most of all where the measured one is near zero.", "At V1, V2, Al1 and Al2, a coarser mesh of k-points may change the gradient by up to a quarter, or by 0.04 × 10²¹ V/m² where it is small.", "The remaining notes are on the crystal's structure and ground state.", "In its magnetic order, a distortion shifts atoms by up to 0.02 Å, which is averaged out in the structure that is given.", "We don't give the energy above the hull, which is in doubt."]}, "run_times": {"this_property": ["r²SCAN single point with electric field gradients (16 atoms, 875 k-points, spin-polarised): 60 s on 16 vCPUs (Intel Xeon).", "r²SCAN single point with electric field gradients on a coarser k-mesh as a check (16 atoms, 432 k-points, spin-polarised): 56 s on 16 vCPUs (Intel Xeon).", "r²SCAN single point (16 atoms, 400 k-points, spin-polarised): 44 s on 16 vCPUs (AMD EPYC).", "Together these used 43 vCPU-minutes."]}}